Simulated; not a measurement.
{"material": "Zn on AlGaSb₂(110)", "family": "semiconductors under one contact", "design": {"semiconductor": "AlGaSb2", "face": "(110)", "contact": "Zn"}, "name": "Zn on AlGaSb₂(110)", "semiconductor": "AlGaSb2", "semiconductor_face": "(110)", "contact": "Zn", "contact_structure": "hcp", "contact_space_group": "P6_3/mmc", "spin": "none, so any magnetic order is left out", "terminating_element": null, "segregated_element": null, "method": "Periodic cells of alternating semiconductor and contact, each with two interfaces and its own orientation of the contact, which takes the strain. The learned potential PET-MAD chose each cell's endings and arrangement. Our DFT code then relaxed all but the semiconductor's middle in r²SCAN (PAW, 480 eV). A barrier joins r²SCAN's Fermi level to the bulk's HSE06 band edges through the electrostatic potential in that middle, with spin–orbit coupling in the valence edge. It and the interface energy are means of the cell's two interfaces. The interface energy is against the bulk semiconductor and the strained contact, whose strain energy is the learned potential's, at the chemical potentials given, which are in the middle of any range that is left free, and against the pure element for any added atoms. That with no reservoir has each cell at the potentials that favour it least, of those that the two crystals allow with the difference between the two mixed elements held as given. A relaxation has settled once its forces are under 0.12 eV/Å and the next step promises under 0.03 eV, or once they are under 0.35 eV/Å and two steps have gained under 0.03 eV.", "check_against_measurements": {"summary": "The calculated electron barriers were compared with 84 published values, for cleanly laid metals and a few silicides on 16 semiconductors, and their difference between two semiconductors under one contact was 0.42 eV off (root mean square), or 0.38 eV without two partly finished cases. Diamond, SiC, GaN and ZnO were then set aside, as their barriers had been 0.6 to 1.2 eV off in separate checks of changing the contact, and on the other eleven it was 0.30 eV off, against 0.58 eV for predicting none, with barriers that were 0.16 eV too low on average, and nearly 0.4 eV on ZnS, ZnTe and CdTe. The difference between two contacts on one III–V crystal was worse than predicting none, and so was that between two nitrides or other such compounds on Si or Ge. On Ge, counting a later comparison, six of the seven contacts that were calculated under 0.35 eV measure 0.49 to 0.60. The ordered alloys, InAs, GaSb, AlSb, AlP, BP, BAs, BeTe, CdSe, the polar faces of CdS, compound contacts on any of these but Si and Ge, hole barriers, interface energies and the effect of changing the face are unchecked.", "properties": {"electron barrier": {"bar": "missed, with an error in a change of 0.42 eV, against a bar of 0.40 and 1.50 for predicting no change, once two partly finished cases are counted", "least_change_taken_as_resolved": "0.45 eV"}}, "failed": {"a barrier's change between two contacts on one III–V crystal": "an error in a change of 0.22 eV, against a bar of 0.40 and 0.17 for predicting no change", "a barrier's change between two nitrides or other such compounds on Si or Ge": "an error in a change of 0.36 eV, against a bar of 0.40 and 0.26 for predicting no change"}}, "notes": ["every interface is clean and at 0 K; the search lets the outer 3 to 4 Å of each crystal mix, which for a reactive metal can take up most or all of the contact, as that may be only 11 Å thick", "the search is short and can miss the lowest arrangement, and the barriers have no image lowering or band bending", "the k-mesh is shifted to leave out the zone's centre, so states at a band's very edge aren't sampled; a negative barrier means that the Fermi level lies in the band, and its size is rough", "VASP supplied the band edges' small steps from the k-mesh to the true extrema, and the spin–orbit shift", "the two mixed elements' chemical potentials differ as the energies of formation of AlSb and GaSb do, or as nearly as the contact allows", "AlGaSb₂ is an ordered crystal, which stands for the alloy with equal parts", "a parent compound's calculated gap is 0.2 to 0.4 eV too narrow, so this crystal's is probably narrower than the real alloy's"], "caution": "Some of these results are doubtful; see the notes after them.", "electron_barrier_eV": 0.5, "hole_barrier_eV": 0.35, "hse06_band_gap_eV": 0.85, "interface_energy_J_per_m2": 0.68, "interface_energy_with_no_reservoir_J_per_m2": 0.68, "values_are": "means over the cells", "cells_without_a_result": 0, "barrier_standard_error_eV": 0.08, "barrier_standard_error_is": "from the 0.14 eV by which such a contact's cells usually scatter", "chemical_potentials_against_the_elements_eV": {"Al": -0.3, "Ga": -0.23, "Sb": -0.23, "Zn": 0.0}, "cells": [{"contact_face": "(0001)", "contact_strains_percent": [-4.3, -6.4], "area_angstrom2": 107.2, "formula": "Al24Ga28Sb52Zn122", "electron_barrier_eV": 0.56, "hole_barrier_eV": 0.29, "interface_energy_J_per_m2": 0.51, "rough_electron_barriers_at_the_semiconductors_upper_and_lower_faces_from_the_field_in_its_middle_eV": [0.5, 0.61], "k_mesh": [4, 2, 1], "largest_force_eV_per_angstrom": 0.039, "relaxation_settled": true, "thickest_mixed_layer_angstrom": 0.0, "contact_atoms": 122, "contact_atoms_over_3.6_angstrom_from_the_semiconductors": 84, "structure_from_the_learned_potential": {"lattice_angstrom": [[8.716, 0.0, 0.0], [0.0, 12.304, 0.0], [-4.061, -3.461, 45.329]], "species": ["Zn", "Zn", "Zn", "Zn", "Zn", "Zn", "Zn", "Zn", "Zn", "Zn", "Zn", "Zn", "Zn", "Zn", "Zn", "Zn", "Zn", "Zn", "Zn", "Zn", "Zn", "Zn", "Zn", "Zn", "Zn", "Zn", "Zn", "Zn", "Zn", "Zn", "Zn", "Zn", "Zn", "Zn", "Zn", "Zn", "Zn", "Zn", "Zn", "Zn", "Zn", "Zn", "Ga", "Ga", "Sb", "Sb", "Ga", "Ga", "Sb", "Sb", "Sb", "Sb", "Al", "Al", "Sb", "Al", "Al", "Sb", "Ga", "Ga", "Sb", "Sb", "Sb", "Sb", "Ga", "Ga", "Sb", "Al", "Sb", "Al", "Sb", "Al", "Sb", "Al", "Ga", "Sb", "Ga", "Sb", "Ga", "Sb", "Ga", "Sb", "Sb", "Al", "Sb", "Al", "Sb", "Al", "Sb", "Al", "Ga", "Sb", "Ga", "Sb", "Ga", "Sb", "Ga", "Sb", "Sb", "Al", "Sb", "Al", "Sb", "Al", "Sb", "Al", "Ga", "Sb", "Ga", "Sb", "Ga", "Sb", "Ga", "Sb", "Al", "Al", "Al", "Al", "Sb", "Sb", "Sb", "Sb", "Sb", "Sb", "Ga", "Ga", "Sb", "Sb", "Ga", "Ga", "Al", "Al", "Sb", "Sb", "Al", "Al", "Sb", "Sb", "Sb", "Sb", "Sb", "Sb", "Ga", "Ga", "Ga", "Ga", "Zn", "Zn", "Zn", "Zn", "Zn", "Zn", "Zn", "Zn", "Zn", "Zn", "Zn", "Zn", "Zn", "Zn", "Zn", "Zn", "Zn", "Zn", "Zn", "Zn", "Zn", "Zn", "Zn", "Zn", "Zn", "Zn", "Zn", "Zn", "Zn", "Zn", "Zn", "Zn", "Zn", "Zn", "Zn", "Zn", "Zn", "Zn", "Zn", "Zn", "Zn", "Zn", "Zn", "Zn", "Zn", "Zn", "Zn", "Zn", "Zn", "Zn", "Zn", "Zn", "Zn", "Zn", "Zn", "Zn", "Zn", "Zn", "Zn", "Zn", "Zn", "Zn", "Zn", "Zn", "Zn", "Zn", "Zn", "Zn", "Zn", "Zn", "Zn", "Zn", "Zn", "Zn", "Zn", "Zn", "Zn", "Zn", "Zn", "Zn"], "cartesian_positions_angstrom": [[0.492, 0.538, -17.947], [4.85, 0.538, -17.948], [4.821, 3.109, -18.438], [0.463, 3.11, -18.439], [6.994, 4.345, -17.917], [2.636, 4.346, -17.917], [2.648, 6.897, -18.125], [7.006, 6.897, -18.125], [2.645, 11.553, -17.749], [7.003, 11.553, -17.748], [4.805, 8.193, -17.802], [0.447, 8.192, -17.802], [2.643, 1.828, -17.614], [7.001, 1.828, -17.615], [0.454, 5.61, -17.463], [4.813, 5.61, -17.464], [0.469, 10.575, -16.734], [4.827, 10.574, -16.734], [6.982, 9.154, -16.759], [2.623, 9.154, -16.759], [3.836, 3.128, -15.743], [8.194, 3.128, -15.743], [8.123, 0.528, -15.46], [3.764, 0.528, -15.46], [1.665, 4.434, -15.409], [6.024, 4.434, -15.408], [1.595, 6.983, -15.41], [5.953, 6.983, -15.41], [1.613, 1.948, -14.891], [5.971, 1.948, -14.891], [3.803, 5.584, -14.713], [8.161, 5.584, -14.712], [3.763, 8.08, -14.505], [8.122, 8.08, -14.506], [5.947, 11.816, -14.364], [1.589, 11.816, -14.364], [8.132, 10.601, -14.148], [3.774, 10.601, -14.148], [1.582, 9.281, -14.054], [5.941, 9.281, -14.054], [0.059, 3.544, -13.165], [4.417, 3.544, -13.165], [0.023, 12.288, -12.162], [4.382, 12.288, -12.162], [2.284, 1.831, -12.113], [6.642, 1.832, -12.113], [4.407, 5.972, -12.081], [0.049, 5.972, -12.081], [6.564, 7.592, -11.972], [2.206, 7.591, -11.971], [0.007, 10.795, -9.888], [4.364, 10.795, -9.888], [2.183, 9.235, -9.857], [6.542, 9.236, -9.857], [4.343, 4.629, -9.746], [6.52, 3.11, -9.744], [2.162, 3.111, -9.745], [8.701, 4.629, -9.746], [8.714, 12.274, -7.656], [4.356, 12.274, -7.656], [6.542, 7.732, -7.641], [2.184, 7.731, -7.64], [2.178, 1.508, -7.626], [6.536, 1.508, -7.625], [8.72, 6.198, -7.601], [4.362, 6.198, -7.601], [8.716, 10.772, -5.448], [6.537, 9.228, -5.448], [8.716, 4.62, -5.448], [6.537, 3.076, -5.448], [4.358, 10.772, -5.448], [2.179, 9.228, -5.448], [4.358, 4.62, -5.448], [2.179, 3.076, -5.448], [8.716, 0.0, -3.269], [6.537, 7.684, -3.269], [8.716, 6.152, -3.269], [6.537, 1.532, -3.269], [4.358, 0.0, -3.269], [2.179, 7.684, -3.269], [4.358, 6.152, -3.269], [2.179, 1.532, -3.269], [8.716, 10.772, -1.09], [6.537, 9.228, -1.09], [8.716, 4.62, -1.09], [6.537, 3.076, -1.09], [4.358, 10.772, -1.09], [2.179, 9.228, -1.09], [4.358, 4.62, -1.09], [2.179, 3.076, -1.09], [8.716, 0.0, 1.09], [6.537, 7.684, 1.09], [8.716, 6.152, 1.09], [6.537, 1.532, 1.09], [4.358, 0.0, 1.09], [2.179, 7.684, 1.09], [4.358, 6.152, 1.09], [2.179, 1.532, 1.09], [8.716, 10.772, 3.269], [6.537, 9.228, 3.269], [8.716, 4.62, 3.269], [6.537, 3.076, 3.269], [4.358, 10.772, 3.269], [2.179, 9.228, 3.269], [4.358, 4.62, 3.269], [2.179, 3.076, 3.269], [8.716, 0.0, 5.448], [6.537, 7.684, 5.448], [8.716, 6.152, 5.448], [6.537, 1.532, 5.448], [4.358, 0.0, 5.448], [2.179, 7.684, 5.448], [4.358, 6.152, 5.448], [2.179, 1.532, 5.448], [2.172, 3.077, 7.62], [6.53, 3.076, 7.62], [6.535, 9.228, 7.62], [2.176, 9.228, 7.62], [4.356, 10.768, 7.631], [4.353, 4.613, 7.633], [8.709, 4.612, 7.633], [-0.001, 10.768, 7.631], [6.531, 7.671, 9.788], [2.174, 7.672, 9.788], [4.35, 0.008, 9.812], [8.709, 0.007, 9.812], [2.174, 1.546, 9.803], [6.533, 1.545, 9.804], [4.353, 6.136, 9.831], [8.712, 6.137, 9.83], [6.506, 9.239, 11.932], [2.148, 9.24, 11.932], [8.681, 10.76, 11.986], [4.324, 10.76, 11.986], [2.199, 3.097, 11.971], [6.557, 3.097, 11.971], [4.379, 4.625, 12.048], [0.02, 4.625, 12.047], [6.518, 7.738, 14.134], [2.159, 7.738, 14.134], [2.145, 1.55, 14.143], [6.503, 1.55, 14.143], [4.368, 12.192, 14.251], [0.01, 12.193, 14.251], [4.306, 6.113, 14.296], [8.664, 6.113, 14.296], [7.479, 9.312, 16.141], [3.121, 9.312, 16.141], [3.228, 4.465, 16.283], [7.586, 4.465, 16.283], [1.05, 3.125, 16.273], [5.408, 3.125, 16.273], [5.292, 10.629, 16.237], [0.934, 10.629, 16.237], [3.141, 11.788, 16.7], [7.499, 11.788, 16.7], [3.226, 1.987, 16.788], [7.584, 1.987, 16.788], [5.38, 5.606, 16.883], [1.022, 5.606, 16.883], [7.503, 6.902, 16.938], [3.144, 6.902, 16.938], [5.243, 8.233, 17.24], [0.885, 8.233, 17.24], [0.99, 0.735, 17.405], [5.348, 0.735, 17.405], [2.155, 9.985, 18.709], [6.513, 9.985, 18.709], [8.623, 3.87, 19.012], [4.264, 3.87, 19.012], [2.084, 2.612, 19.092], [6.442, 2.612, 19.092], [8.673, 11.26, 19.11], [4.315, 11.26, 19.11], [4.302, 6.311, 19.301], [8.66, 6.31, 19.301], [2.165, 7.544, 19.546], [6.523, 7.544, 19.546], [2.088, 5.026, 20.055], [6.446, 5.025, 20.056], [4.356, 8.827, 19.918], [8.714, 8.826, 19.919], [2.139, 0.102, 19.754], [6.497, 0.102, 19.754], [4.291, 1.468, 19.938], [8.649, 1.468, 19.937], [3.197, 5.716, 22.829], [7.555, 5.716, 22.829], [5.331, 6.857, 21.85], [3.154, 8.128, 22.252], [0.973, 6.857, 21.85], [7.512, 8.128, 22.252], [5.316, 9.379, 22.586], [3.089, 10.504, 21.468], [0.958, 9.379, 22.586], [7.447, 10.504, 21.468], [5.322, 11.788, 21.952], [3.141, 0.726, 22.249], [0.963, 11.787, 21.952], [7.499, 0.726, 22.249], [5.318, 1.985, 22.41], [3.177, 3.285, 21.718], [0.959, 1.985, 22.41], [7.535, 3.285, 21.718], [5.373, 4.449, 22.544], [1.015, 4.449, 22.544], [4.119, 4.166, 24.839], [8.478, 4.166, 24.839], [6.306, 5.346, 25.246], [4.179, 6.619, 25.779], [1.947, 5.346, 25.246], [8.537, 6.619, 25.779], [6.286, 7.724, 24.599], [4.072, 8.984, 24.95], [1.928, 7.724, 24.599], [8.43, 8.985, 24.949], [6.268, 10.271, 25.12], [4.055, 11.41, 24.218], [1.91, 10.271, 25.12], [8.413, 11.41, 24.218], [6.269, 0.413, 24.555], [4.122, 1.61, 25.242], [1.911, 0.413, 24.555], [8.481, 1.61, 25.242], [6.304, 2.89, 24.67], [1.946, 2.89, 24.67]]}, "structure_relaxed_in_r2scan": {"lattice_angstrom": [[8.716, 0.0, 0.0], [0.0, 12.304, 0.0], [-4.071, -3.437, 45.39]], "species": ["Zn", "Zn", "Zn", "Zn", "Zn", "Zn", "Zn", "Zn", "Zn", "Zn", "Zn", "Zn", "Zn", "Zn", "Zn", "Zn", "Zn", "Zn", "Zn", "Zn", "Zn", "Zn", "Zn", "Zn", "Zn", "Zn", "Zn", "Zn", "Zn", "Zn", "Zn", "Zn", "Zn", "Zn", "Zn", "Zn", "Zn", "Zn", "Zn", "Zn", "Zn", "Zn", "Ga", "Ga", "Sb", "Sb", "Ga", "Ga", "Sb", "Sb", "Sb", "Sb", "Al", "Al", "Sb", "Al", "Al", "Sb", "Ga", "Ga", "Sb", "Sb", "Sb", "Sb", "Ga", "Ga", "Sb", "Al", "Sb", "Al", "Sb", "Al", "Sb", "Al", "Ga", "Sb", "Ga", "Sb", "Ga", "Sb", "Ga", "Sb", "Sb", "Al", "Sb", "Al", "Sb", "Al", "Sb", "Al", "Ga", "Sb", "Ga", "Sb", "Ga", "Sb", "Ga", "Sb", "Sb", "Al", "Sb", "Al", "Sb", "Al", "Sb", "Al", "Ga", "Sb", "Ga", "Sb", "Ga", "Sb", "Ga", "Sb", "Al", "Al", "Al", "Al", "Sb", "Sb", "Sb", "Sb", "Sb", "Sb", "Ga", "Ga", "Sb", "Sb", "Ga", "Ga", "Al", "Al", "Sb", "Sb", "Al", "Al", "Sb", "Sb", "Sb", "Sb", "Sb", "Sb", "Ga", "Ga", "Ga", "Ga", "Zn", "Zn", "Zn", "Zn", "Zn", "Zn", "Zn", "Zn", "Zn", "Zn", "Zn", "Zn", "Zn", "Zn", "Zn", "Zn", "Zn", "Zn", "Zn", "Zn", "Zn", "Zn", "Zn", "Zn", "Zn", "Zn", "Zn", "Zn", "Zn", "Zn", "Zn", "Zn", "Zn", "Zn", "Zn", "Zn", "Zn", "Zn", "Zn", "Zn", "Zn", "Zn", "Zn", "Zn", "Zn", "Zn", "Zn", "Zn", "Zn", "Zn", "Zn", "Zn", "Zn", "Zn", "Zn", "Zn", "Zn", "Zn", "Zn", "Zn", "Zn", "Zn", "Zn", "Zn", "Zn", "Zn", "Zn", "Zn", "Zn", "Zn", "Zn", "Zn", "Zn", "Zn", "Zn", "Zn", "Zn", "Zn", "Zn", "Zn"], "cartesian_positions_angstrom": [[0.487, 0.537, -18.029], [4.845, 0.537, -18.029], [4.827, 3.11, -18.451], [0.469, 3.11, -18.451], [6.999, 4.355, -17.946], [2.641, 4.355, -17.946], [2.662, 6.912, -18.161], [7.02, 6.912, -18.161], [2.63, 11.56, -17.784], [6.988, 11.56, -17.784], [4.809, 8.21, -17.756], [0.451, 8.21, -17.756], [2.658, 1.834, -17.634], [7.016, 1.833, -17.634], [0.46, 5.626, -17.489], [4.818, 5.626, -17.489], [0.455, 10.6, -16.733], [4.813, 10.6, -16.733], [6.969, 9.177, -16.759], [2.61, 9.177, -16.758], [3.802, 3.123, -15.704], [8.16, 3.123, -15.704], [8.106, 0.505, -15.522], [3.747, 0.505, -15.522], [1.652, 4.429, -15.442], [6.01, 4.429, -15.442], [1.596, 6.993, -15.428], [5.955, 6.993, -15.428], [1.585, 1.922, -14.942], [5.944, 1.922, -14.942], [3.809, 5.574, -14.719], [8.167, 5.574, -14.719], [3.765, 8.089, -14.573], [8.123, 8.089, -14.573], [5.923, 11.786, -14.409], [1.565, 11.786, -14.408], [8.11, 10.605, -14.179], [3.752, 10.605, -14.179], [1.579, 9.253, -13.979], [5.938, 9.253, -13.979], [0.09, 3.546, -13.156], [4.448, 3.547, -13.156], [0.041, 12.273, -12.17], [4.399, 12.273, -12.17], [2.3, 1.847, -12.136], [6.658, 1.848, -12.136], [4.386, 5.954, -12.06], [0.028, 5.954, -12.06], [6.551, 7.553, -11.926], [2.193, 7.553, -11.926], [0.019, 10.804, -9.873], [4.377, 10.804, -9.873], [2.198, 9.238, -9.833], [6.556, 9.238, -9.833], [4.346, 4.622, -9.721], [6.525, 3.09, -9.745], [2.167, 3.09, -9.745], [8.704, 4.622, -9.721], [8.718, 12.274, -7.645], [4.36, 12.274, -7.645], [6.545, 7.715, -7.628], [2.186, 7.715, -7.627], [2.18, 1.497, -7.615], [6.538, 1.497, -7.615], [8.724, 6.196, -7.593], [4.366, 6.196, -7.593], [8.716, 10.772, -5.448], [6.537, 9.228, -5.448], [8.716, 4.62, -5.448], [6.537, 3.076, -5.448], [4.358, 10.772, -5.448], [2.179, 9.228, -5.448], [4.358, 4.62, -5.448], [2.179, 3.076, -5.448], [8.716, 0.0, -3.269], [6.537, 7.684, -3.269], [8.716, 6.152, -3.269], [6.537, 1.532, -3.269], [4.358, 0.0, -3.269], [2.179, 7.684, -3.269], [4.358, 6.152, -3.269], [2.179, 1.532, -3.269], [8.716, 10.772, -1.09], [6.537, 9.228, -1.09], [8.716, 4.62, -1.09], [6.537, 3.076, -1.09], [4.358, 10.772, -1.09], [2.179, 9.228, -1.09], [4.358, 4.62, -1.09], [2.179, 3.076, -1.09], [8.716, 0.0, 1.09], [6.537, 7.684, 1.09], [8.716, 6.152, 1.09], [6.537, 1.532, 1.09], [4.358, 0.0, 1.09], [2.179, 7.684, 1.09], [4.358, 6.152, 1.09], [2.179, 1.532, 1.09], [8.716, 10.772, 3.269], [6.537, 9.228, 3.269], [8.716, 4.62, 3.269], [6.537, 3.076, 3.269], [4.358, 10.772, 3.269], [2.179, 9.228, 3.269], [4.358, 4.62, 3.269], [2.179, 3.076, 3.269], [8.716, 0.0, 5.448], [6.537, 7.684, 5.448], [8.716, 6.152, 5.448], [6.537, 1.532, 5.448], [4.358, 0.0, 5.448], [2.179, 7.684, 5.448], [4.358, 6.152, 5.448], [2.179, 1.532, 5.448], [2.17, 3.082, 7.615], [6.529, 3.082, 7.615], [6.534, 9.232, 7.616], [2.175, 9.232, 7.616], [4.355, 10.776, 7.628], [4.35, 4.62, 7.629], [8.708, 4.62, 7.629], [-0.003, 10.776, 7.628], [6.52, 7.659, 9.77], [2.162, 7.659, 9.77], [4.345, 0.018, 9.796], [8.703, 0.018, 9.796], [2.169, 1.54, 9.791], [6.527, 1.54, 9.791], [4.344, 6.137, 9.821], [8.702, 6.137, 9.82], [6.49, 9.24, 11.9], [2.132, 9.24, 11.901], [8.665, 10.766, 11.955], [4.307, 10.766, 11.955], [2.195, 3.091, 11.959], [6.553, 3.091, 11.959], [4.375, 4.63, 12.026], [0.017, 4.63, 12.026], [6.512, 7.729, 14.096], [2.154, 7.729, 14.096], [2.11, 1.513, 14.114], [6.468, 1.513, 14.114], [4.329, 12.176, 14.23], [-0.03, 12.176, 14.23], [4.291, 6.118, 14.271], [8.649, 6.118, 14.271], [7.455, 9.258, 16.12], [3.097, 9.258, 16.12], [3.213, 4.463, 16.226], [7.571, 4.463, 16.226], [1.049, 3.109, 16.271], [5.407, 3.109, 16.271], [5.278, 10.596, 16.207], [0.919, 10.596, 16.207], [3.136, 11.746, 16.764], [7.494, 11.746, 16.764], [3.226, 1.969, 16.778], [7.584, 1.97, 16.778], [5.358, 5.596, 16.799], [1.0, 5.596, 16.799], [7.465, 6.87, 17.124], [3.107, 6.87, 17.124], [5.228, 8.209, 17.252], [0.869, 8.209, 17.252], [0.999, 0.708, 17.373], [5.357, 0.708, 17.373], [2.166, 9.977, 18.691], [6.525, 9.977, 18.691], [8.628, 3.898, 18.961], [4.27, 3.898, 18.961], [2.071, 2.612, 19.075], [6.43, 2.612, 19.075], [8.698, 11.267, 19.145], [4.34, 11.267, 19.145], [4.349, 6.32, 19.339], [8.707, 6.32, 19.339], [2.204, 7.58, 19.635], [6.563, 7.58, 19.635], [2.101, 5.015, 20.074], [6.459, 5.015, 20.074], [4.387, 8.841, 19.972], [8.745, 8.841, 19.972], [2.16, 0.117, 19.734], [6.518, 0.117, 19.733], [4.283, 1.488, 19.901], [8.641, 1.488, 19.901], [3.205, 5.718, 22.881], [7.563, 5.718, 22.881], [5.334, 6.862, 21.87], [3.164, 8.143, 22.309], [0.976, 6.862, 21.87], [7.522, 8.143, 22.309], [5.339, 9.391, 22.629], [3.078, 10.503, 21.458], [0.98, 9.391, 22.629], [7.436, 10.503, 21.458], [5.302, 11.779, 21.926], [3.15, 0.735, 22.245], [0.944, 11.778, 21.926], [7.509, 0.735, 22.245], [5.344, 1.996, 22.375], [3.19, 3.3, 21.719], [0.986, 1.996, 22.375], [7.548, 3.3, 21.719], [5.378, 4.462, 22.586], [1.02, 4.462, 22.586], [4.136, 4.183, 24.902], [8.494, 4.183, 24.902], [6.326, 5.354, 25.315], [4.2, 6.643, 25.867], [1.967, 5.354, 25.314], [8.559, 6.643, 25.867], [6.288, 7.73, 24.644], [4.074, 8.983, 24.938], [1.93, 7.73, 24.645], [8.432, 8.983, 24.938], [6.278, 10.292, 25.155], [4.065, 11.433, 24.224], [1.919, 10.292, 25.155], [8.423, 11.433, 24.224], [6.279, 0.43, 24.574], [4.128, 1.628, 25.264], [1.921, 0.43, 24.574], [8.486, 1.628, 25.264], [6.315, 2.905, 24.663], [1.957, 2.905, 24.663]]}}, {"contact_face": "(0001)", "contact_strains_percent": [4.2, -4.4], "area_angstrom2": 107.2, "formula": "Al28Ga24Sb52Zn108", "electron_barrier_eV": 0.46, "hole_barrier_eV": 0.39, "interface_energy_J_per_m2": 0.77, "k_mesh": [4, 2, 1], "largest_force_eV_per_angstrom": 0.043, "relaxation_settled": true, "thickest_mixed_layer_angstrom": 0.0, "contact_atoms": 108, "contact_atoms_over_3.6_angstrom_from_the_semiconductors": 75, "structure_from_the_learned_potential": {"lattice_angstrom": [[4.358, 6.152, 0.0], [-13.075, 6.152, 0.0], [-2.606, -2.418, 43.402]], "species": ["Zn", "Zn", "Zn", "Zn", "Zn", "Zn", "Zn", "Zn", "Zn", "Zn", "Zn", "Zn", "Zn", "Zn", "Zn", "Zn", "Zn", "Zn", "Zn", "Zn", "Zn", "Zn", "Zn", "Zn", "Zn", "Zn", "Zn", "Zn", "Zn", "Zn", "Zn", "Zn", "Zn", "Zn", "Zn", "Zn", "Al", "Al", "Al", "Al", "Sb", "Sb", "Sb", "Sb", "Sb", "Sb", "Sb", "Sb", "Ga", "Ga", "Ga", "Ga", "Al", "Al", "Al", "Al", "Sb", "Sb", "Sb", "Sb", "Sb", "Sb", "Sb", "Sb", "Ga", "Ga", "Ga", "Ga", "Sb", "Al", "Sb", "Al", "Sb", "Al", "Sb", "Al", "Ga", "Sb", "Ga", "Sb", "Ga", "Sb", "Ga", "Sb", "Sb", "Al", "Sb", "Al", "Sb", "Al", "Sb", "Al", "Ga", "Sb", "Ga", "Sb", "Ga", "Sb", "Ga", "Sb", "Sb", "Al", "Sb", "Al", "Sb", "Al", "Sb", "Al", "Ga", "Sb", "Ga", "Sb", "Ga", "Sb", "Ga", "Sb", "Sb", "Sb", "Sb", "Sb", "Al", "Al", "Al", "Al", "Ga", "Ga", "Ga", "Ga", "Sb", "Sb", "Sb", "Sb", "Sb", "Sb", "Sb", "Sb", "Al", "Al", "Al", "Al", "Zn", "Zn", "Zn", "Zn", "Zn", "Zn", "Zn", "Zn", "Zn", "Zn", "Zn", "Zn", "Zn", "Zn", "Zn", "Zn", "Zn", "Zn", "Zn", "Zn", "Zn", "Zn", "Zn", "Zn", "Zn", "Zn", "Zn", "Zn", "Zn", "Zn", "Zn", "Zn", "Zn", "Zn", "Zn", "Zn", "Zn", "Zn", "Zn", "Zn", "Zn", "Zn", "Zn", "Zn", "Zn", "Zn", "Zn", "Zn", "Zn", "Zn", "Zn", "Zn", "Zn", "Zn", "Zn", "Zn", "Zn", "Zn", "Zn", "Zn", "Zn", "Zn", "Zn", "Zn", "Zn", "Zn", "Zn", "Zn", "Zn", "Zn", "Zn", "Zn"], "cartesian_positions_angstrom": [[1.699, 4.692, -19.499], [-7.156, 7.97, -19.111], [-2.346, 2.934, -19.452], [-10.151, 8.444, -19.164], [-0.889, 5.017, -19.669], [3.166, 6.786, -19.534], [-5.946, 10.164, -19.072], [-6.077, 5.596, -19.29], [-2.056, 7.438, -19.34], [-3.442, 5.325, -18.928], [-8.745, 5.968, -18.981], [-4.601, 7.614, -18.465], [0.239, 2.671, -18.903], [-4.87, 3.226, -18.82], [-8.802, 10.607, -18.864], [-11.617, 6.448, -18.943], [0.516, 7.017, -19.007], [-3.166, 9.732, -18.524], [-1.777, 4.23, -17.247], [-7.251, 9.551, -16.951], [2.158, 6.0, -17.186], [0.715, 3.994, -16.656], [-8.763, 7.557, -16.866], [-5.154, 4.9, -16.782], [-9.855, 9.849, -16.627], [-1.552, 8.45, -16.596], [-7.638, 5.284, -16.581], [-4.052, 8.752, -16.168], [-10.204, 5.455, -16.639], [-3.366, 2.187, -16.61], [-0.861, 1.912, -16.462], [-11.327, 7.785, -16.497], [-8.438, 11.951, -16.328], [-6.143, 7.285, -16.296], [-0.396, 6.228, -16.182], [-3.024, 6.302, -16.293], [-6.449, 9.112, -14.356], [-2.171, 3.025, -14.304], [2.079, 3.098, -14.228], [-6.512, 3.11, -14.192], [-8.738, 4.673, -14.127], [-8.669, 10.632, -14.026], [-4.274, 4.685, -14.149], [-0.082, 4.686, -13.972], [-10.931, 7.674, -12.058], [-2.163, 1.542, -12.049], [-6.488, 7.691, -12.063], [-2.16, 7.741, -11.988], [-8.736, 12.283, -11.941], [-8.699, 6.229, -11.93], [-4.319, 6.186, -11.947], [0.011, 6.226, -11.837], [2.176, 3.067, -9.848], [-6.529, 9.228, -9.857], [-2.163, 3.075, -9.845], [-6.531, 3.116, -9.808], [-8.719, 4.636, -9.797], [-8.716, 10.75, -9.78], [0.009, 4.614, -9.746], [-4.334, 4.623, -9.795], [-6.528, 7.704, -7.654], [-10.898, 7.699, -7.646], [-2.172, 1.55, -7.645], [-2.173, 7.71, -7.637], [-8.715, 12.31, -7.615], [-8.716, 6.172, -7.614], [0.006, 6.174, -7.597], [-4.349, 6.166, -7.618], [-8.716, 4.62, -5.448], [-6.537, 9.228, -5.448], [-4.358, 4.62, -5.448], [-6.537, 3.076, -5.448], [-8.716, 10.772, -5.448], [2.179, 3.076, -5.448], [0.0, 4.62, -5.448], [-2.179, 3.076, -5.448], [-8.716, 6.152, -3.269], [-6.537, 7.684, -3.269], [-4.358, 6.152, -3.269], [-2.179, 7.684, -3.269], [4.358, 6.152, -3.269], [-10.896, 7.684, -3.269], [0.0, 6.152, -3.269], [-2.179, 1.532, -3.269], [-8.716, 4.62, -1.09], [-6.537, 9.228, -1.09], [-4.358, 4.62, -1.09], [-6.537, 3.076, -1.09], [-8.716, 10.772, -1.09], [2.179, 3.076, -1.09], [0.0, 4.62, -1.09], [-2.179, 3.076, -1.09], [-8.716, 6.152, 1.09], [-6.537, 7.684, 1.09], [-4.358, 6.152, 1.09], [-2.179, 7.684, 1.09], [4.358, 6.152, 1.09], [-10.896, 7.684, 1.09], [0.0, 6.152, 1.09], [-2.179, 1.532, 1.09], [-8.716, 4.62, 3.269], [-6.537, 9.228, 3.269], [-4.358, 4.62, 3.269], [-6.537, 3.076, 3.269], [-8.716, 10.772, 3.269], [2.179, 3.076, 3.269], [0.0, 4.62, 3.269], [-2.179, 3.076, 3.269], [-8.716, 6.152, 5.448], [-6.537, 7.684, 5.448], [-4.358, 6.152, 5.448], [-2.179, 7.684, 5.448], [4.358, 6.152, 5.448], [-10.896, 7.684, 5.448], [0.0, 6.152, 5.448], [-2.179, 1.532, 5.448], [-4.378, 4.554, 7.58], [-8.704, 10.741, 7.603], [-0.001, 4.594, 7.595], [-8.728, 4.632, 7.622], [-2.176, 3.049, 7.647], [-2.221, 9.204, 7.644], [-6.523, 9.208, 7.654], [-10.894, 9.212, 7.654], [-0.018, 6.207, 9.693], [-13.051, 6.145, 9.747], [-4.41, 6.07, 9.737], [-8.711, 6.255, 9.735], [-2.262, 7.618, 9.813], [-2.154, 1.502, 9.844], [-6.494, 7.689, 9.872], [-10.919, 7.73, 9.899], [-4.405, 4.404, 11.81], [-8.623, 10.725, 11.888], [-0.083, 4.725, 11.882], [-8.71, 4.689, 11.878], [-2.147, 2.984, 12.084], [-2.303, 9.083, 12.057], [-6.428, 9.144, 12.163], [2.137, 3.17, 12.104], [-0.352, 6.581, 13.981], [-12.548, 5.939, 14.185], [-3.018, 6.939, 14.019], [-5.86, 7.373, 14.14], [-9.948, 5.632, 14.26], [-4.682, 5.061, 14.349], [-11.092, 7.947, 14.366], [-0.682, 2.159, 14.346], [-7.283, 5.325, 14.308], [-3.243, 2.444, 14.482], [-8.423, 7.655, 14.603], [-9.646, 10.003, 14.522], [-4.214, 9.212, 14.445], [-1.938, 4.681, 14.719], [0.815, 4.212, 14.588], [2.271, 6.248, 14.76], [-5.863, 2.764, 14.609], [-6.995, 9.77, 14.89], [-4.418, 6.361, 16.555], [-8.555, 4.638, 16.533], [0.745, 1.117, 16.704], [-0.529, 3.568, 16.772], [3.754, 5.19, 16.774], [-0.316, 7.99, 16.788], [-3.264, 3.947, 16.83], [-9.73, 6.949, 16.968], [-5.953, 4.323, 16.766], [-7.078, 6.59, 17.267], [-5.569, 8.623, 16.841], [-1.835, 5.998, 17.152], [-1.974, 1.521, 16.974], [-2.934, 8.35, 17.02], [0.886, 5.643, 16.959], [-6.66, 10.982, 17.369], [-8.201, 8.956, 17.074], [2.179, 3.171, 16.936], [-9.588, 10.014, 19.148], [-12.492, 5.981, 19.198], [2.268, 6.262, 19.387], [-0.429, 6.606, 19.245], [-3.128, 7.061, 19.484], [-11.081, 8.031, 19.802], [-0.606, 2.136, 19.124], [-3.387, 2.553, 19.135], [-6.089, 2.997, 19.42], [-4.342, 9.522, 19.036], [-6.981, 9.76, 19.818], [0.846, 4.182, 19.145], [-1.903, 4.568, 19.407], [-4.624, 5.03, 18.998], [-7.196, 5.356, 19.77], [-9.857, 5.651, 19.629], [-5.765, 7.428, 19.385], [-8.415, 7.694, 19.486], [-8.247, 9.065, 22.061], [-6.824, 11.136, 22.136], [-9.419, 11.412, 21.503], [0.952, 5.624, 21.63], [-1.773, 5.903, 21.774], [-9.637, 6.982, 21.926], [-12.373, 7.341, 22.023], [-1.984, 1.537, 21.654], [-0.36, 8.003, 21.451], [-2.959, 8.241, 22.108], [-5.618, 8.614, 21.832], [-10.842, 9.389, 22.116], [-0.431, 3.524, 21.402], [-3.285, 3.936, 21.507], [-5.914, 4.187, 21.932], [-8.518, 4.554, 21.83], [-4.509, 6.275, 21.555], [-6.965, 6.544, 22.539]]}, "structure_relaxed_in_r2scan": {"lattice_angstrom": [[4.358, 6.152, 0.0], [-13.075, 6.152, 0.0], [-2.451, -2.499, 43.044]], "species": ["Zn", "Zn", "Zn", "Zn", "Zn", "Zn", "Zn", "Zn", "Zn", "Zn", "Zn", "Zn", "Zn", "Zn", "Zn", "Zn", "Zn", "Zn", "Zn", "Zn", "Zn", "Zn", "Zn", "Zn", "Zn", "Zn", "Zn", "Zn", "Zn", "Zn", "Zn", "Zn", "Zn", "Zn", "Zn", "Zn", "Al", "Al", "Al", "Al", "Sb", "Sb", "Sb", "Sb", "Sb", "Sb", "Sb", "Sb", "Ga", "Ga", "Ga", "Ga", "Al", "Al", "Al", "Al", "Sb", "Sb", "Sb", "Sb", "Sb", "Sb", "Sb", "Sb", "Ga", "Ga", "Ga", "Ga", "Sb", "Al", "Sb", "Al", "Sb", "Al", "Sb", "Al", "Ga", "Sb", "Ga", "Sb", "Ga", "Sb", "Ga", "Sb", "Sb", "Al", "Sb", "Al", "Sb", "Al", "Sb", "Al", "Ga", "Sb", "Ga", "Sb", "Ga", "Sb", "Ga", "Sb", "Sb", "Al", "Sb", "Al", "Sb", "Al", "Sb", "Al", "Ga", "Sb", "Ga", "Sb", "Ga", "Sb", "Ga", "Sb", "Sb", "Sb", "Sb", "Sb", "Al", "Al", "Al", "Al", "Ga", "Ga", "Ga", "Ga", "Sb", "Sb", "Sb", "Sb", "Sb", "Sb", "Sb", "Sb", "Al", "Al", "Al", "Al", "Zn", "Zn", "Zn", "Zn", "Zn", "Zn", "Zn", "Zn", "Zn", "Zn", "Zn", "Zn", "Zn", "Zn", "Zn", "Zn", "Zn", "Zn", "Zn", "Zn", "Zn", "Zn", "Zn", "Zn", "Zn", "Zn", "Zn", "Zn", "Zn", "Zn", "Zn", "Zn", "Zn", "Zn", "Zn", "Zn", "Zn", "Zn", "Zn", "Zn", "Zn", "Zn", "Zn", "Zn", "Zn", "Zn", "Zn", "Zn", "Zn", "Zn", "Zn", "Zn", "Zn", "Zn", "Zn", "Zn", "Zn", "Zn", "Zn", "Zn", "Zn", "Zn", "Zn", "Zn", "Zn", "Zn", "Zn", "Zn", "Zn", "Zn", "Zn", "Zn"], "cartesian_positions_angstrom": [[1.784, 4.641, -19.25], [-7.276, 8.014, -19.052], [-2.318, 2.894, -19.189], [-10.088, 8.408, -19.118], [-0.866, 5.003, -19.339], [3.27, 6.701, -19.211], [-5.864, 10.087, -18.918], [-6.142, 5.629, -19.161], [-2.054, 7.366, -19.122], [-3.505, 5.335, -18.887], [-8.808, 5.984, -18.98], [-4.664, 7.653, -18.584], [0.311, 2.609, -19.037], [-4.904, 3.219, -18.868], [-8.619, 10.489, -19.056], [-11.536, 6.384, -19.068], [0.571, 6.992, -18.991], [-3.211, 9.728, -18.594], [-1.889, 4.293, -17.075], [-7.319, 9.593, -16.878], [2.074, 6.021, -16.988], [0.662, 3.976, -16.787], [-8.795, 7.564, -16.86], [-5.183, 4.856, -16.777], [-9.902, 9.881, -16.843], [-1.57, 8.456, -16.595], [-7.676, 5.291, -16.581], [-4.081, 8.748, -16.203], [-10.256, 5.484, -16.669], [-3.405, 2.169, -16.59], [-0.862, 1.921, -16.584], [-11.353, 7.784, -16.518], [-8.46, 11.944, -16.324], [-6.177, 7.304, -16.357], [-0.425, 6.224, -16.086], [-3.069, 6.363, -16.169], [-6.453, 9.102, -14.358], [-2.169, 3.026, -14.298], [2.114, 3.084, -14.285], [-6.479, 3.151, -14.216], [-8.728, 4.637, -14.114], [-8.682, 10.626, -14.011], [-4.259, 4.724, -14.103], [-0.049, 4.64, -13.937], [-10.927, 7.671, -12.08], [-2.16, 1.528, -12.05], [-6.491, 7.697, -12.059], [-2.127, 7.749, -12.012], [-8.726, 12.277, -11.937], [-8.701, 6.234, -11.934], [-4.305, 6.22, -11.915], [0.02, 6.214, -11.825], [2.181, 3.052, -9.86], [-6.531, 9.229, -9.852], [-2.162, 3.067, -9.848], [-6.515, 3.114, -9.822], [-8.712, 4.633, -9.812], [-8.718, 10.756, -9.778], [0.015, 4.61, -9.744], [-4.321, 4.638, -9.791], [-6.526, 7.693, -7.65], [-10.894, 7.686, -7.647], [-2.17, 1.54, -7.643], [-2.167, 7.705, -7.641], [-8.716, 12.301, -7.615], [-8.713, 6.158, -7.624], [0.008, 6.164, -7.598], [-4.343, 6.163, -7.616], [-8.716, 4.62, -5.448], [-6.537, 9.228, -5.448], [-4.358, 4.62, -5.448], [-6.537, 3.076, -5.448], [-8.716, 10.772, -5.448], [2.179, 3.076, -5.448], [0.0, 4.62, -5.448], [-2.179, 3.076, -5.448], [-8.716, 6.152, -3.269], [-6.537, 7.684, -3.269], [-4.358, 6.152, -3.269], [-2.179, 7.684, -3.269], [4.358, 6.152, -3.269], [-10.896, 7.684, -3.269], [0.0, 6.152, -3.269], [-2.179, 1.532, -3.269], [-8.716, 4.62, -1.09], [-6.537, 9.228, -1.09], [-4.358, 4.62, -1.09], [-6.537, 3.076, -1.09], [-8.716, 10.772, -1.09], [2.179, 3.076, -1.09], [0.0, 4.62, -1.09], [-2.179, 3.076, -1.09], [-8.716, 6.152, 1.09], [-6.537, 7.684, 1.09], [-4.358, 6.152, 1.09], [-2.179, 7.684, 1.09], [4.358, 6.152, 1.09], [-10.896, 7.684, 1.09], [0.0, 6.152, 1.09], [-2.179, 1.532, 1.09], [-8.716, 4.62, 3.269], [-6.537, 9.228, 3.269], [-4.358, 4.62, 3.269], [-6.537, 3.076, 3.269], [-8.716, 10.772, 3.269], [2.179, 3.076, 3.269], [0.0, 4.62, 3.269], [-2.179, 3.076, 3.269], [-8.716, 6.152, 5.448], [-6.537, 7.684, 5.448], [-4.358, 6.152, 5.448], [-2.179, 7.684, 5.448], [4.358, 6.152, 5.448], [-10.896, 7.684, 5.448], [0.0, 6.152, 5.448], [-2.179, 1.532, 5.448], [-4.366, 4.581, 7.586], [-8.71, 10.763, 7.611], [0.007, 4.613, 7.6], [-8.729, 4.65, 7.65], [-2.17, 3.059, 7.661], [-2.211, 9.222, 7.653], [-6.533, 9.223, 7.659], [-10.892, 9.211, 7.674], [0.005, 6.22, 9.692], [-13.058, 6.159, 9.757], [-4.39, 6.128, 9.714], [-8.733, 6.245, 9.794], [-2.229, 7.653, 9.828], [-2.146, 1.531, 9.872], [-6.514, 7.693, 9.872], [-10.928, 7.746, 9.945], [-4.395, 4.477, 11.764], [-8.638, 10.712, 11.878], [-0.077, 4.75, 11.887], [-8.714, 4.672, 11.962], [-2.168, 3.055, 12.105], [-2.242, 9.152, 12.064], [-6.442, 9.139, 12.161], [2.136, 3.182, 12.187], [-0.38, 6.546, 13.998], [-12.566, 5.937, 14.155], [-3.046, 6.915, 14.349], [-5.861, 7.367, 14.219], [-9.944, 5.601, 14.399], [-4.702, 5.037, 14.368], [-11.088, 7.928, 14.451], [-0.677, 2.127, 14.509], [-7.271, 5.308, 14.495], [-3.259, 2.382, 14.488], [-8.443, 7.635, 14.662], [-9.642, 10.002, 14.702], [-4.244, 9.228, 14.642], [-1.904, 4.585, 14.691], [0.828, 4.172, 14.687], [2.277, 6.201, 14.801], [-5.872, 2.759, 14.594], [-6.984, 9.714, 14.805], [-4.43, 6.349, 16.764], [-8.549, 4.648, 16.79], [0.69, 1.178, 16.888], [-0.56, 3.588, 16.839], [3.633, 5.287, 16.958], [-0.301, 8.007, 16.826], [-3.264, 3.951, 16.825], [-9.758, 7.006, 16.943], [-5.908, 4.306, 16.802], [-7.077, 6.676, 17.028], [-5.607, 8.686, 16.934], [-1.777, 5.992, 16.976], [-1.991, 1.536, 16.951], [-2.939, 8.355, 16.931], [0.888, 5.644, 16.981], [-6.809, 11.106, 17.066], [-8.28, 9.052, 17.0], [2.126, 3.238, 17.019], [-9.587, 9.994, 19.309], [-12.493, 5.9, 19.322], [2.258, 6.237, 19.324], [-0.427, 6.599, 19.229], [-3.094, 6.955, 19.303], [-11.058, 7.944, 19.363], [-0.646, 2.142, 19.169], [-3.341, 2.516, 19.149], [-6.01, 2.87, 19.253], [-4.287, 9.353, 19.196], [-6.928, 9.652, 19.425], [0.803, 4.188, 19.247], [-1.884, 4.554, 19.318], [-4.552, 4.898, 19.175], [-7.185, 5.237, 19.396], [-9.836, 5.564, 19.342], [-5.73, 7.278, 19.349], [-8.389, 7.612, 19.355], [-8.228, 9.019, 21.728], [-6.787, 11.085, 21.765], [-9.484, 11.439, 21.602], [0.914, 5.641, 21.601], [-1.769, 5.983, 21.675], [-9.663, 6.978, 21.709], [-12.366, 7.334, 21.622], [-1.993, 1.541, 21.547], [-0.315, 8.038, 21.44], [-2.923, 8.354, 21.695], [-5.59, 8.666, 21.664], [-10.889, 9.377, 21.626], [-0.523, 3.583, 21.482], [-3.218, 3.947, 21.509], [-5.86, 4.256, 21.705], [-8.478, 4.584, 21.627], [-4.402, 6.33, 21.612], [-6.999, 6.604, 21.967]]}}, {"contact_face": "(10-10)", "contact_strains_percent": [-0.9, -4.4], "area_angstrom2": 107.2, "formula": "Al24Ga23Sb48Zn107", "electron_barrier_eV": 0.49, "hole_barrier_eV": 0.36, "interface_energy_J_per_m2": 0.76, "k_mesh": [4, 2, 1], "largest_force_eV_per_angstrom": 0.052, "relaxation_settled": true, "thickest_mixed_layer_angstrom": 0.0, "contact_atoms": 107, "contact_atoms_over_3.6_angstrom_from_the_semiconductors": 75, "structure_from_the_learned_potential": {"lattice_angstrom": [[4.358, 6.152, 0.0], [-13.075, 6.152, 0.0], [-1.88, 4.883, 40.863]], "species": ["Zn", "Zn", "Zn", "Zn", "Zn", "Zn", "Zn", "Zn", "Zn", "Zn", "Zn", "Zn", "Zn", "Zn", "Zn", "Zn", "Zn", "Zn", "Zn", "Zn", "Zn", "Zn", "Zn", "Zn", "Zn", "Zn", "Zn", "Zn", "Zn", "Zn", "Zn", "Zn", "Zn", "Zn", "Zn", "Zn", "Sb", "Ga", "Ga", "Sb", "Ga", "Sb", "Sb", "Sb", "Sb", "Sb", "Al", "Al", "Sb", "Al", "Al", "Ga", "Sb", "Ga", "Sb", "Ga", "Sb", "Ga", "Sb", "Sb", "Al", "Sb", "Al", "Sb", "Al", "Sb", "Al", "Ga", "Sb", "Ga", "Sb", "Ga", "Sb", "Ga", "Sb", "Sb", "Al", "Sb", "Al", "Sb", "Al", "Sb", "Al", "Ga", "Sb", "Ga", "Sb", "Ga", "Sb", "Ga", "Sb", "Sb", "Al", "Sb", "Al", "Sb", "Al", "Sb", "Al", "Ga", "Sb", "Ga", "Sb", "Ga", "Sb", "Ga", "Sb", "Sb", "Sb", "Sb", "Al", "Sb", "Al", "Al", "Al", "Ga", "Ga", "Ga", "Ga", "Sb", "Sb", "Sb", "Sb", "Sb", "Sb", "Sb", "Sb", "Al", "Al", "Al", "Al", "Zn", "Zn", "Zn", "Zn", "Zn", "Zn", "Zn", "Zn", "Zn", "Zn", "Zn", "Zn", "Zn", "Zn", "Zn", "Zn", "Zn", "Zn", "Zn", "Zn", "Zn", "Zn", "Zn", "Zn", "Zn", "Zn", "Zn", "Zn", "Zn", "Zn", "Zn", "Zn", "Zn", "Zn", "Zn", "Zn", "Zn", "Zn", "Zn", "Zn", "Zn", "Zn", "Zn", "Zn", "Zn", "Zn", "Zn", "Zn", "Zn", "Zn", "Zn", "Zn", "Zn", "Zn", "Zn", "Zn", "Zn", "Zn", "Zn", "Zn", "Zn", "Zn", "Zn", "Zn", "Zn", "Zn", "Zn", "Zn", "Zn", "Zn", "Zn"], "cartesian_positions_angstrom": [[-4.438, 8.047, -17.151], [-0.28, 5.227, -16.867], [-9.674, 8.746, -17.316], [-8.198, 10.865, -17.206], [-7.22, 3.858, -16.999], [-5.701, 5.861, -17.017], [-8.414, 6.34, -17.251], [-5.578, 10.507, -17.181], [-7.058, 8.488, -17.033], [-0.539, 0.782, -16.381], [2.378, 4.852, -16.441], [-1.816, 3.157, -16.662], [-3.044, 5.524, -16.617], [-1.48, 7.514, -16.438], [0.88, 2.854, -16.526], [-10.928, 6.641, -16.431], [-4.476, 3.444, -16.45], [1.126, 7.213, -16.14], [-8.463, 7.776, -14.941], [-5.792, 7.426, -14.84], [-3.237, 7.188, -14.54], [-4.347, 9.48, -14.917], [-12.226, 5.73, -14.363], [-9.736, 5.584, -14.245], [-11.083, 8.167, -14.336], [2.676, 6.087, -14.095], [-1.588, 5.062, -14.412], [0.882, 4.397, -14.22], [-7.247, 5.378, -14.593], [-0.733, 2.45, -14.236], [-4.669, 5.125, -14.28], [-6.096, 3.077, -14.242], [-3.335, 3.003, -14.123], [-6.78, 9.608, -13.952], [-9.366, 9.906, -13.808], [0.047, 5.93, -12.33], [-1.993, 7.654, -12.046], [-4.368, 6.32, -12.039], [-8.678, 6.157, -11.977], [-2.291, 1.634, -11.983], [4.258, 6.089, -11.879], [-6.594, 7.831, -11.884], [-10.95, 7.609, -11.775], [0.022, 4.697, -9.936], [-4.342, 4.674, -9.896], [-8.672, 4.585, -9.831], [-6.476, 3.071, -9.86], [-2.135, 3.182, -9.778], [-8.787, 10.718, -9.717], [-6.542, 9.288, -9.702], [2.08, 3.091, -9.672], [-0.003, 6.134, -7.675], [-2.158, 7.708, -7.655], [-8.683, 6.131, -7.643], [-2.203, 1.568, -7.646], [-4.33, 6.147, -7.652], [-6.516, 7.678, -7.598], [4.32, 6.18, -7.596], [-10.892, 7.638, -7.581], [-8.716, 4.62, -5.448], [-6.537, 9.228, -5.448], [-4.358, 4.62, -5.448], [-6.537, 3.076, -5.448], [-8.716, 10.772, -5.448], [2.179, 3.076, -5.448], [0.0, 4.62, -5.448], [-2.179, 3.076, -5.448], [-8.716, 6.152, -3.269], [-6.537, 7.684, -3.269], [-4.358, 6.152, -3.269], [-2.179, 7.684, -3.269], [4.358, 6.152, -3.269], [-10.896, 7.684, -3.269], [0.0, 6.152, -3.269], [-2.179, 1.532, -3.269], [-8.716, 4.62, -1.09], [-6.537, 9.228, -1.09], [-4.358, 4.62, -1.09], [-6.537, 3.076, -1.09], [-8.716, 10.772, -1.09], [2.179, 3.076, -1.09], [0.0, 4.62, -1.09], [-2.179, 3.076, -1.09], [-8.716, 6.152, 1.09], [-6.537, 7.684, 1.09], [-4.358, 6.152, 1.09], [-2.179, 7.684, 1.09], [4.358, 6.152, 1.09], [-10.896, 7.684, 1.09], [0.0, 6.152, 1.09], [-2.179, 1.532, 1.09], [-8.716, 4.62, 3.269], [-6.537, 9.228, 3.269], [-4.358, 4.62, 3.269], [-6.537, 3.076, 3.269], [-8.716, 10.772, 3.269], [2.179, 3.076, 3.269], [0.0, 4.62, 3.269], [-2.179, 3.076, 3.269], [-8.716, 6.152, 5.448], [-6.537, 7.684, 5.448], [-4.358, 6.152, 5.448], [-2.179, 7.684, 5.448], [4.358, 6.152, 5.448], [-10.896, 7.684, 5.448], [0.0, 6.152, 5.448], [-2.179, 1.532, 5.448], [-8.698, 4.598, 7.595], [-0.018, 4.556, 7.582], [-8.742, 10.745, 7.62], [-6.541, 9.236, 7.632], [-4.349, 4.634, 7.628], [-10.91, 9.182, 7.666], [-2.208, 3.042, 7.646], [-2.151, 9.227, 7.628], [-8.68, 6.213, 9.69], [4.308, 6.133, 9.787], [-0.033, 6.076, 9.736], [-4.343, 6.23, 9.757], [-10.92, 7.619, 9.871], [-6.515, 7.747, 9.856], [-2.254, 1.477, 9.833], [-2.131, 7.695, 9.825], [-8.633, 4.655, 11.843], [-0.049, 4.397, 11.806], [-8.802, 10.71, 11.94], [-4.342, 4.782, 11.956], [-6.518, 9.25, 12.122], [-2.067, 9.236, 12.017], [-10.89, 9.027, 12.16], [-2.359, 2.97, 12.044], [-8.194, 6.524, 13.895], [-0.26, 5.757, 14.046], [-10.792, 6.852, 14.279], [-5.551, 6.176, 14.132], [2.441, 5.249, 14.262], [-2.961, 1.488, 14.132], [-2.911, 5.909, 14.09], [-1.373, 8.044, 14.184], [-4.065, 8.171, 14.654], [-0.305, 1.027, 14.481], [-5.333, 10.597, 14.509], [-7.872, 10.961, 14.553], [-6.719, 8.466, 14.592], [-9.282, 8.812, 14.625], [-7.044, 4.141, 14.458], [-1.408, 3.42, 14.454], [1.2, 3.051, 14.635], [-0.12, 7.16, 16.335], [-9.407, 5.96, 16.683], [-1.637, 5.133, 16.341], [-9.283, 10.433, 16.758], [-4.205, 5.432, 16.499], [-6.803, 5.678, 16.596], [-5.648, 3.32, 16.548], [-3.049, 3.057, 16.509], [-5.388, 7.727, 16.954], [-3.904, 9.769, 16.877], [1.076, 4.728, 16.641], [-12.129, 6.291, 16.864], [2.552, 6.759, 16.698], [-2.667, 7.383, 17.175], [-10.61, 8.285, 16.907], [-6.542, 10.078, 17.025], [-7.965, 7.954, 17.139], [-0.25, 2.574, 16.792], [-10.718, 6.865, 19.146], [-6.912, 4.195, 19.168], [-3.189, 1.571, 18.839], [-7.92, 11.043, 19.202], [-4.053, 8.316, 19.322], [-0.393, 5.755, 18.692], [-9.421, 9.033, 19.182], [-5.488, 6.248, 19.166], [-1.725, 3.635, 18.807], [-0.441, 1.177, 19.08], [-9.54, 4.53, 19.372], [-1.407, 8.045, 19.522], [2.408, 5.312, 18.97], [-6.705, 8.637, 19.431], [-2.941, 5.93, 19.573], [0.958, 3.278, 19.052], [-8.094, 6.554, 19.641], [-4.35, 3.94, 18.826], [-11.876, 6.128, 21.486], [-3.456, 9.454, 21.691], [0.269, 6.813, 21.265], [-8.794, 10.109, 21.519], [-4.873, 7.361, 21.746], [-1.181, 4.792, 21.218], [-10.278, 8.087, 21.449], [-6.361, 5.374, 21.677], [-2.723, 2.815, 21.197], [2.884, 6.508, 21.332], [-6.073, 9.762, 21.754], [-2.252, 7.06, 22.073], [1.47, 4.441, 21.36], [-7.494, 7.708, 22.019], [-3.754, 5.05, 22.182], [-0.03, 2.421, 21.417], [-9.013, 5.678, 21.989], [-5.186, 3.005, 21.896]]}, "structure_relaxed_in_r2scan": {"lattice_angstrom": [[4.358, 6.152, 0.0], [-13.075, 6.152, 0.0], [-1.812, 4.792, 40.66]], "species": ["Zn", "Zn", "Zn", "Zn", "Zn", "Zn", "Zn", "Zn", "Zn", "Zn", "Zn", "Zn", "Zn", "Zn", "Zn", "Zn", "Zn", "Zn", "Zn", "Zn", "Zn", "Zn", "Zn", "Zn", "Zn", "Zn", "Zn", "Zn", "Zn", "Zn", "Zn", "Zn", "Zn", "Zn", "Zn", "Zn", "Sb", "Ga", "Ga", "Sb", "Ga", "Sb", "Sb", "Sb", "Sb", "Sb", "Al", "Al", "Sb", "Al", "Al", "Ga", "Sb", "Ga", "Sb", "Ga", "Sb", "Ga", "Sb", "Sb", "Al", "Sb", "Al", "Sb", "Al", "Sb", "Al", "Ga", "Sb", "Ga", "Sb", "Ga", "Sb", "Ga", "Sb", "Sb", "Al", "Sb", "Al", "Sb", "Al", "Sb", "Al", "Ga", "Sb", "Ga", "Sb", "Ga", "Sb", "Ga", "Sb", "Sb", "Al", "Sb", "Al", "Sb", "Al", "Sb", "Al", "Ga", "Sb", "Ga", "Sb", "Ga", "Sb", "Ga", "Sb", "Sb", "Sb", "Sb", "Al", "Sb", "Al", "Al", "Al", "Ga", "Ga", "Ga", "Ga", "Sb", "Sb", "Sb", "Sb", "Sb", "Sb", "Sb", "Sb", "Al", "Al", "Al", "Al", "Zn", "Zn", "Zn", "Zn", "Zn", "Zn", "Zn", "Zn", "Zn", "Zn", "Zn", "Zn", "Zn", "Zn", "Zn", "Zn", "Zn", "Zn", "Zn", "Zn", "Zn", "Zn", "Zn", "Zn", "Zn", "Zn", "Zn", "Zn", "Zn", "Zn", "Zn", "Zn", "Zn", "Zn", "Zn", "Zn", "Zn", "Zn", "Zn", "Zn", "Zn", "Zn", "Zn", "Zn", "Zn", "Zn", "Zn", "Zn", "Zn", "Zn", "Zn", "Zn", "Zn", "Zn", "Zn", "Zn", "Zn", "Zn", "Zn", "Zn", "Zn", "Zn", "Zn", "Zn", "Zn", "Zn", "Zn", "Zn", "Zn", "Zn", "Zn"], "cartesian_positions_angstrom": [[-4.38, 8.019, -17.008], [-0.293, 5.216, -16.758], [-9.651, 8.756, -17.073], [-8.182, 10.84, -17.083], [-7.228, 3.876, -16.911], [-5.766, 5.913, -16.961], [-8.425, 6.317, -17.11], [-5.561, 10.471, -17.077], [-7.038, 8.464, -16.997], [-0.554, 0.78, -16.345], [2.305, 4.898, -16.534], [-1.817, 3.188, -16.546], [-3.077, 5.55, -16.667], [-1.543, 7.556, -16.554], [0.885, 2.845, -16.526], [-10.958, 6.651, -16.45], [-4.55, 3.5, -16.588], [1.101, 7.271, -16.396], [-8.428, 7.799, -14.859], [-5.796, 7.437, -14.832], [-3.207, 7.161, -14.581], [-4.329, 9.465, -14.806], [-12.183, 5.75, -14.364], [-9.7, 5.562, -14.287], [-11.048, 8.169, -14.278], [2.689, 6.079, -14.154], [-1.565, 5.027, -14.425], [0.924, 4.36, -14.205], [-7.217, 5.367, -14.65], [-0.68, 2.425, -14.255], [-4.636, 5.116, -14.308], [-6.04, 3.075, -14.253], [-3.311, 2.981, -14.29], [-6.745, 9.602, -13.829], [-9.366, 9.943, -13.733], [-0.004, 5.93, -12.372], [-2.02, 7.678, -12.052], [-4.368, 6.341, -12.053], [-8.705, 6.15, -11.97], [-2.289, 1.644, -12.076], [4.201, 6.013, -11.878], [-6.616, 7.81, -11.825], [-11.004, 7.516, -11.725], [0.016, 4.713, -9.95], [-4.34, 4.681, -9.907], [-8.676, 4.591, -9.814], [-6.485, 3.085, -9.85], [-2.133, 3.172, -9.815], [-8.802, 10.691, -9.692], [-6.539, 9.287, -9.657], [2.054, 3.072, -9.682], [-0.001, 6.126, -7.677], [-2.152, 7.696, -7.654], [-8.697, 6.136, -7.638], [-2.206, 1.564, -7.662], [-4.323, 6.14, -7.657], [-6.515, 7.658, -7.579], [4.309, 6.171, -7.596], [-10.907, 7.632, -7.58], [-8.716, 4.62, -5.448], [-6.537, 9.228, -5.448], [-4.358, 4.62, -5.448], [-6.537, 3.076, -5.448], [-8.716, 10.772, -5.448], [2.179, 3.076, -5.448], [0.0, 4.62, -5.448], [-2.179, 3.076, -5.448], [-8.716, 6.152, -3.269], [-6.537, 7.684, -3.269], [-4.358, 6.152, -3.269], [-2.179, 7.684, -3.269], [4.358, 6.152, -3.269], [-10.896, 7.684, -3.269], [0.0, 6.152, -3.269], [-2.179, 1.532, -3.269], [-8.716, 4.62, -1.09], [-6.537, 9.228, -1.09], [-4.358, 4.62, -1.09], [-6.537, 3.076, -1.09], [-8.716, 10.772, -1.09], [2.179, 3.076, -1.09], [0.0, 4.62, -1.09], [-2.179, 3.076, -1.09], [-8.716, 6.152, 1.09], [-6.537, 7.684, 1.09], [-4.358, 6.152, 1.09], [-2.179, 7.684, 1.09], [4.358, 6.152, 1.09], [-10.896, 7.684, 1.09], [0.0, 6.152, 1.09], [-2.179, 1.532, 1.09], [-8.716, 4.62, 3.269], [-6.537, 9.228, 3.269], [-4.358, 4.62, 3.269], [-6.537, 3.076, 3.269], [-8.716, 10.772, 3.269], [2.179, 3.076, 3.269], [0.0, 4.62, 3.269], [-2.179, 3.076, 3.269], [-8.716, 6.152, 5.448], [-6.537, 7.684, 5.448], [-4.358, 6.152, 5.448], [-2.179, 7.684, 5.448], [4.358, 6.152, 5.448], [-10.896, 7.684, 5.448], [0.0, 6.152, 5.448], [-2.179, 1.532, 5.448], [-8.684, 4.63, 7.599], [-0.015, 4.584, 7.593], [-8.724, 10.771, 7.618], [-6.521, 9.253, 7.637], [-4.335, 4.668, 7.65], [-10.9, 9.207, 7.668], [-2.205, 3.058, 7.65], [-2.138, 9.248, 7.64], [-8.652, 6.251, 9.688], [4.341, 6.184, 9.76], [-0.042, 6.118, 9.738], [-4.305, 6.269, 9.789], [-10.888, 7.663, 9.877], [-6.48, 7.781, 9.866], [-2.238, 1.489, 9.83], [-2.113, 7.766, 9.872], [-8.601, 4.706, 11.829], [-0.06, 4.431, 11.797], [-8.756, 10.736, 11.876], [-4.272, 4.832, 12.012], [-6.465, 9.328, 12.106], [-2.022, 9.325, 12.088], [-10.879, 9.129, 12.142], [-2.322, 2.981, 12.054], [-8.235, 6.5, 13.894], [-0.282, 5.756, 14.076], [-10.766, 6.802, 14.552], [-5.611, 6.185, 14.214], [2.498, 5.212, 14.39], [-2.959, 1.466, 14.158], [-2.948, 5.943, 14.206], [-1.447, 8.038, 14.286], [-4.138, 8.178, 14.713], [-0.283, 1.021, 14.487], [-5.309, 10.574, 14.645], [-7.886, 10.953, 14.498], [-6.764, 8.47, 14.542], [-9.314, 8.819, 14.581], [-7.065, 4.139, 14.561], [-1.421, 3.407, 14.492], [1.19, 3.035, 14.594], [-0.099, 7.12, 16.421], [-9.415, 5.92, 16.9], [-1.627, 5.096, 16.405], [-9.293, 10.398, 16.722], [-4.222, 5.4, 16.668], [-6.819, 5.653, 16.717], [-5.621, 3.303, 16.639], [-3.04, 3.022, 16.556], [-5.419, 7.691, 17.029], [-3.935, 9.736, 16.904], [1.056, 4.698, 16.605], [-12.168, 6.274, 16.829], [2.555, 6.73, 16.638], [-2.713, 7.401, 17.011], [-10.662, 8.288, 16.857], [-6.586, 10.045, 16.955], [-8.023, 7.967, 17.003], [-0.294, 2.569, 16.747], [-10.848, 6.914, 19.104], [-6.916, 4.159, 19.173], [-3.16, 1.52, 18.893], [-7.964, 11.032, 19.102], [-4.051, 8.276, 19.324], [-0.317, 5.674, 18.747], [-9.47, 9.02, 19.112], [-5.493, 6.203, 19.274], [-1.714, 3.587, 18.825], [-0.49, 1.171, 18.989], [-9.594, 4.512, 19.287], [-1.4, 7.975, 19.314], [2.39, 5.285, 18.898], [-6.752, 8.628, 19.312], [-2.894, 5.909, 19.392], [0.95, 3.246, 18.958], [-8.153, 6.549, 19.363], [-4.311, 3.879, 19.004], [-11.849, 6.062, 21.427], [-3.48, 9.421, 21.677], [0.264, 6.77, 21.339], [-8.816, 10.083, 21.401], [-4.901, 7.342, 21.729], [-1.16, 4.75, 21.186], [-10.283, 8.053, 21.419], [-6.386, 5.339, 21.692], [-2.661, 2.718, 21.27], [2.899, 6.452, 21.254], [-6.109, 9.716, 21.605], [-2.267, 7.051, 21.915], [1.478, 4.395, 21.294], [-7.548, 7.667, 21.73], [-3.737, 5.019, 21.924], [0.018, 2.35, 21.309], [-9.036, 5.633, 21.731], [-5.217, 3.003, 21.609]]}}], "notes_on_the_results": {"notes": ["the learned potential has this contact's own cell up to 12% from r²SCAN's, so its choice of cells, and the strain energy that the interface energy rests on, are less sure"]}, "run_times": ["structure search with the learned potential PET-MAD, 3 runs (202 to 226 atoms): 1,528 to 2,170 s each on 16 vCPUs (AMD EPYC).", "r²SCAN relaxation in our DFT code, 3 runs (202 to 226 atoms): 186 to 283 s each on 60 vCPUs (AMD EPYC, Intel Xeon).", "r²SCAN single point in our DFT code (226 atoms): 1,239 s on 60 vCPUs (Intel Xeon).", "r²SCAN single point in our DFT code, 2 runs (202 to 212 atoms): 140 to 252 s each on 60 vCPUs (Intel Xeon)."]}